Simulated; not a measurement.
{"formula": "CaIn8Bi6", "space_group": "R-3", "property": "electric field gradients and quadrupole couplings", "method": {"name": "r²SCAN+rVV10", "program": "dft", "known_error": "In our tests on 74 crystals, 83 quadrupole couplings of various elements lay typically 10% from the measured ones, and within 25% four times in five, though small ones can be far off."}, "notes": ["The gradients are for atoms at rest. Vzz is the tensor's principal value of largest size. A coupling is the size of eQVzz/h, for the isotope's tabulated quadrupole moment Q (Stone, IAEA, INDC(NDS)-0833, 2021, and for Bi arXiv:2503.19488). A site's number counts its element's sites in the structure's order. The gradients are calculated with harder PAW data than usual, which can change the gradients at elements other than Bi by about a tenth.", "Spin–orbit coupling is left out, which can move the gradients at and beside In and Bi. In our tests it moved some heavy elements' by next to nothing, and Bi's in Bi₂Se₃ by over half.", "At Ca, In1 and In2, a coarser mesh of k-points may change the gradient by up to a quarter, or by 0.04 × 10²¹ V/m² where it is small."], "values": {"sites": {"Ca": {"Vzz_1e21_V_per_m2": 0.76, "asymmetry": 0.0, "isotope": "43Ca", "quadrupole_coupling_size_MHz": 0.746, "highest_NQR_line_MHz": 0.16}, "In1": {"Vzz_1e21_V_per_m2": 1.65, "asymmetry": 0.0, "isotope": "115In", "quadrupole_coupling_size_MHz": 30.8, "highest_NQR_line_MHz": 5.14}, "In2": {"Vzz_1e21_V_per_m2": -2.91, "asymmetry": 0.78, "isotope": "115In", "quadrupole_coupling_size_MHz": 54.3, "highest_NQR_line_MHz": 8.58}, "Bi": {"Vzz_1e21_V_per_m2": -21.9, "asymmetry": 0.31, "Vzz_axis": "at 45° to its shortest bond (to In)", "isotope": "209Bi", "quadrupole_coupling_size_MHz": 223, "highest_NQR_line_MHz": 36.9}}}, "structure": {"cell": {"a": 8.835, "c": 21.39}, "sites": [["Ca", "3a", 0, 0, 0], ["In", "6c", 0, 0, 0.3337], ["In", "18f", 0.0012, 0.3245, 0.1175], ["Bi", "18f", 0.0001, 0.341, 0.9277]], "relaxed_in": "r²SCAN+rVV10", "starting_structure": "a calculated one from the Alexandria database"}, "ground_state": {"method": "r²SCAN+rVV10", "program": "dft", "energy_above_hull_meV_per_atom": 69, "magnetic_order": "none"}, "notes_on_the_results": {"notes": ["By Löwdin's projections, Bi's p orbital along the axis of Vzz holds 1.19 electrons, and the two across it 1.08 each on average. These counts move charge from anions to cations, so they compare only between sites with like neighbours, and to about 0.03 electron. In our tests an imbalance of under 0.2 electron followed the gradient poorly."]}, "run_times": {"this_property": ["r²SCAN+rVV10 single point with electric field gradients, 2 runs (15 atoms, 800 eV cutoff): 46 s (6×6×6 k-mesh) and 54 s (432 k-points) on 16 vCPUs (AMD EPYC).", "r²SCAN+rVV10 single point (15 atoms, 6×6×6 k-mesh): 41 s on 16 vCPUs (Intel Xeon).", "Together these used 38 vCPU-minutes."]}}